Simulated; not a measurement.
{"formula": "Sn3Br5Cl", "space_group": "Cmmm", "property": "electric field gradients and quadrupole couplings", "method": {"name": "r²SCAN+rVV10", "program": "dft", "known_error": "In our tests on 74 crystals, 83 quadrupole couplings of various elements lay typically 10% from the measured ones, and within 25% four times in five, though small ones can be far off."}, "notes": ["The gradients are for atoms at rest. Vzz is the tensor's principal value of largest size. A coupling is the size of eQVzz/h, for the isotope's tabulated quadrupole moment Q (Stone, IAEA, INDC(NDS)-0833, 2021). A site's number counts its element's sites in the structure's order.", "Spin–orbit coupling is left out, which can move the gradients at and beside Sn. In our tests it moved some heavy elements' by next to nothing, and Bi's in Bi₂Se₃ by over half.", "The remaining notes are on the crystal's structure and ground state.", "The gap of a halide in r²SCAN+rVV10 is typically 25 to 35% too narrow, by our tests.", "With spin–orbit coupling a gap in r²SCAN+rVV10 is usually too narrow, so it needn't be nearer the real one than the gap without."], "caution": "Some of these results are doubtful; see the notes after them.", "values": {"sites": {"Sn1": {"Vzz_1e21_V_per_m2": 1.92, "asymmetry": 0.53}, "Sn2": {"Vzz_1e21_V_per_m2": -2.66, "asymmetry": 0.46}, "Sn3": {"Vzz_1e21_V_per_m2": 2.79, "asymmetry": 0.01}, "Sn4": {"Vzz_1e21_V_per_m2": 1.7, "asymmetry": 0.94}, "Br1": {"Vzz_1e21_V_per_m2": -20.9, "asymmetry": 0.71, "isotope": "79Br", "quadrupole_coupling_size_MHz": 156, "highest_NQR_line_MHz": 84.1}, "Br2": {"Vzz_1e21_V_per_m2": -21.6, "asymmetry": 0.7, "isotope": "79Br", "quadrupole_coupling_size_MHz": 162, "highest_NQR_line_MHz": 87.2}, "Br3": {"Vzz_1e21_V_per_m2": -21.3, "asymmetry": 0.56, "isotope": "79Br", "quadrupole_coupling_size_MHz": 159, "highest_NQR_line_MHz": 83.4}, "Br4": {"Vzz_1e21_V_per_m2": -21.1, "asymmetry": 0.68, "isotope": "79Br", "quadrupole_coupling_size_MHz": 158, "highest_NQR_line_MHz": 84.8}, "Cl": {"Vzz_1e21_V_per_m2": -8.9, "asymmetry": 0.54, "Vzz_axis": "along a", "isotope": "35Cl", "quadrupole_coupling_size_MHz": 17.6, "highest_NQR_line_MHz": 9.21}}}, "structure": {"cell": {"a": 9.925, "b": 29.14, "c": 4.354}, "sites": [["Sn", "2a", 0, 0, 0], ["Sn", "2c", 0.5, 0, 0.5], ["Sn", "4i", 0, 0.3399, 0], ["Sn", "4j", 0, 0.1689, 0.5], ["Br", "4g", 0.2965, 0, 0], ["Br", "4j", 0, 0.0689, 0.5], ["Br", "4j", 0, 0.271, 0.5], ["Br", "8p", 0.2031, 0.1655, 0], ["Cl", "4j", 0, 0.4034, 0.5]], "relaxed_in": "r²SCAN+rVV10", "starting_structure": "a calculated one from the Alexandria database"}, "ground_state": {"method": "r²SCAN+rVV10", "program": "dft", "energy_above_hull_meV_per_atom": 72, "magnetic_order": "none"}, "notes_on_the_results": {"notes": ["By Löwdin's projections, Cl's p orbital along the axis of Vzz holds 1.94 electrons, and the two across it 1.75 each on average. These counts move charge from anions to cations, so they compare only between sites with like neighbours, and to about 0.03 electron. In our tests an imbalance of under 0.2 electron followed the gradient poorly.", "Where the asymmetry is near 1, Vzz's sign and axis say little."]}, "run_times": {"this_property": ["r²SCAN+rVV10 single point with electric field gradients (18 atoms, 60 k-points): 9 s on 16 vCPUs (AMD EPYC).", "r²SCAN+rVV10 single point (18 atoms, 60 k-points): 23 s on 16 vCPUs (Intel Xeon).", "Together these used 8.5 vCPU-minutes."]}}